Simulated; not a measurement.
{"formula": "Ta3Ir5", "space_group": "Cmmm", "property": "magnetic ground state among collinear orders", "method": {"name": "r²SCAN", "program": "dft", "known_error": "On metals with no moment on V to Ni or in an f shell in our tests, it told rightly whether a magnet has a net moment or is an antiferromagnet in 4 of 7, gave moments to 7 of 18 that have no magnetic order, and made weak magnets' moments several times too large. Its competing phases and elements may have used one too. Put on one zero, their energies agreed within 0.13 meV per atom in nine of ten, but about one magnetic run in fifty ended in another state."}, "notes": ["The moments are spins alone, and a site's is that within a sphere whose radius is about 0.4 of its atom's shortest bond.", "A label such as Ta1 counts that element's sites, in the structure's order.", "The values with spin–orbit coupling rest on a further run, with no atom moved and the spins started along c. All the others leave it out."], "caution": "Some of these results are doubtful; see the notes after them.", "values": {"magnetic_order": "antiferromagnetic", "kind_of_order_is_decided_in_this_method": true, "net_moment_μB_per_formula_unit": 0.0, "site_moments_μB": {"Ta1": [0.2, -0.2]}, "with_spin_orbit": {"sizes_of_spin_moments_μB": {"Ta": {"from": 0.0, "to": 0.14}}}, "without_it_on_the_same_k_points": {"sizes_of_spin_moments_μB": {"Ta": {"from": 0.0, "to": 0.19}}}, "list_of_orders": [{"order": "the ground state's order (spins opposed in all of the Ta1–Ta1 pairs at 3.96 Å and half at 5.59 Å)", "energy_meV_per_magnetic_atom": -8.7}, {"order": "spins opposed in all of the Ta1–Ta1 pairs at 3.96 Å and 3/4 at 5.59 Å", "energy_meV_per_magnetic_atom": -6.5}, {"order": "spins opposed in all of the Ta1–Ta1 pairs at 3.96 Å and all at 5.59 Å", "energy_meV_per_magnetic_atom": -5.7}, {"order": "spins opposed in all of the Ta1–Ta1 pairs at 3.96 Å and none at 5.59 Å", "energy_meV_per_magnetic_atom": -4.7}, {"order": "no moments", "energy_meV_per_magnetic_atom": 0}]}, "structure": {"cell": {"a": 7.739, "b": 8.053, "c": 3.961}, "sites": [["Ta", "2a", 0, 0, 0], ["Ta", "4j", 0, 0.2711, 0.5], ["Ir", "2b", 0.5, 0, 0], ["Ir", "4e", 0.25, 0.25, 0], ["Ir", "4h", 0.2424, 0, 0.5]], "relaxed_in": "r²SCAN", "starting_structure": "a calculated one from the Alexandria database"}, "ground_state": {"method": "r²SCAN", "program": "dft", "energy_above_hull_meV_per_atom": 49}, "notes_on_the_results": {"notes": ["By their coarse meshes of k-points, the list's energies can be several meV off.", "Spins are opposed in all of the Ta1–Ta1 pairs at 3.96 Å and in half at 5.58 Å. The spins form alternating (111) layers, 3.2 Å apart. Only some starts reach its moments, and DFT often gives such a metal moments that the real one lacks, so this one's may not be real.", "This is the lowest state found from nine collinear starts. The list's distances and energies, per magnetic atom, are from rougher runs with fewer k-points, on the structure relaxed from parallel spins. With the two compared states relaxed and with the full k-points, this state lies 9.0 meV per magnetic atom below the state without moments. The atoms that count as magnetic here are 1/3 of the Ta."]}}